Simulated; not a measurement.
{"formula": "BaMnAsF", "space_group": "P4/nmm", "property": "Bader charges", "method": {"name": "r²SCAN, with Bader's analysis of the density", "program": "our DFT code", "known_error": "In our tests on over 100 crystals, our DFT code's and VASP's mean charges of an element differed by 0.01 e in the median, and by about 0.3 e at most, in perchlorates, where our DFT code's match a calculation with all the electrons."}, "notes": ["A Bader charge is not an oxidation state: in a salt it's usually smaller, and in an alloy it also counts how the atoms share the space.", "Our own script averages the atoms' charges, and gives any maximum of the density on a bond between two like atoms of a non-metal or metalloid to those atoms.", "The remaining notes are on the crystal's structure and ground state.", "r²SCAN can choose the wrong magnetic order, or give one to a crystal that really has none."], "caution": "The crystal's structure or ground state is in some doubt; see the notes after the results.", "values": {"mean_charges_e": {"Ba": 1.56, "Mn": 0.79, "As": -1.49, "F": -0.86}, "mean_basin_volumes_Å3": {"Ba": 25.1, "Mn": 14.6, "As": 32.7, "F": 15.1}}, "structure": {"origin_choice": 2, "cell": {"a": 4.267, "c": 9.604}, "sites": [["Ba", "2c", 0.25, 0.25, 0.3391], ["Mn", "2a", 0.75, 0.25, 0], ["As", "2c", 0.25, 0.25, 0.8492], ["F", "2b", 0.75, 0.25, 0.5]], "relaxed_in": "r²SCAN", "starting_structure": "a calculated one from the Open Quantum Materials Database"}, "ground_state": {"method": "r²SCAN", "program": "our DFT code", "energy_above_hull_meV_per_atom": 0, "magnetic_order": "antiferromagnetic"}, "notes_on_the_results": {"notes": ["The remaining notes are on the crystal's structure and ground state.", "Without a U, the gap in r²SCAN of a compound with moments on an open d shell can be several times too narrow."]}, "run_times": {"this_property": ["Our DFT code, r²SCAN single point with Bader charges (8 atoms, 216 k-points, spin-polarised): 24 s on 4 vCPUs (AMD EPYC)."]}}